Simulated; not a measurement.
{"formula": "Zn6VO4(PO4)3", "space_group": "P1", "property": "Bader charges", "method": {"name": "r²SCAN, with Bader's analysis of the density", "program": "our DFT code", "known_error": "In our tests on over 100 crystals, our DFT code's and VASP's mean charges of an element differed by 0.01 e in the median, and by about 0.3 e at most, in perchlorates, where our DFT code's match a calculation with all the electrons."}, "notes": ["Sites are numbered by element in the order of the structure's list, and are given only where an element's atoms differ by 0.05 e or more.", "A Bader charge is not an oxidation state: in a salt it's usually smaller, and in an alloy it also counts how the atoms share the space.", "Our own script averages the atoms' charges, and gives any maximum of the density on a bond between two like atoms of a non-metal or metalloid to those atoms.", "The remaining notes are on the crystal's structure and ground state.", "In our tests on thirteen oxides of pentavalent V, the gap in r²SCAN was from 13% narrower than the measured one to 30% wider, and more often wider."], "structure": {"cell": {"a": 5.323, "b": 8.305, "c": 8.361, "alpha": 74.06, "beta": 71.95, "gamma": 89.96}, "sites": [["Zn", "1a", 0, 0, 0], ["Zn", "1a", 0.0181, 0.466, 0.6331], ["Zn", "1a", 0.3714, 0.9214, 0.2596], ["Zn", "1a", 0.5797, 0.5081, 0.9887], ["Zn", "1a", 0.9057, 0.9586, 0.627], ["Zn", "1a", 0.9702, 0.4393, 0.2464], ["V", "1a", 0.3995, 0.2421, 0.39], ["P", "1a", 0.1358, 0.6871, 0.8657], ["P", "1a", 0.5656, 0.1793, 0.8752], ["P", "1a", 0.8088, 0.7451, 0.3808], ["O", "1a", 0.0413, 0.8613, 0.2231], ["O", "1a", 0.0338, 0.8656, 0.8357], ["O", "1a", 0.1657, 0.6335, 0.7027], ["O", "1a", 0.2455, 0.0415, 0.4345], ["O", "1a", 0.2663, 0.3151, 0.5611], ["O", "1a", 0.2661, 0.1815, 0.9314], ["O", "1a", 0.3289, 0.3766, 0.2096], ["O", "1a", 0.3839, 0.6917, 0.9183], ["O", "1a", 0.5739, 0.7372, 0.3154], ["O", "1a", 0.6366, 0.0666, 0.0383], ["O", "1a", 0.6896, 0.1185, 0.7163], ["O", "1a", 0.6938, 0.3622, 0.8342], ["O", "1a", 0.7308, 0.2409, 0.3341], ["O", "1a", 0.7538, 0.8056, 0.5417], ["O", "1a", 0.9083, 0.5656, 0.4214], ["O", "1a", 0.9125, 0.5653, 0.0258]], "relaxed_in": "r²SCAN", "starting_structure": "a calculated one from the Materials Project"}, "values": {"mean_charges_e": {"Zn": 1.41, "V": 2.28, "P": 3.88, "O": -1.4}, "charges_of_unlike_sites_e": {"O1": -1.49, "O2": -1.49, "O3": -1.52, "O4": -1.15, "O5": -1.02, "O6": -1.51, "O7": -1.17, "O8": -1.51, "O9": -1.51, "O10": -1.49, "O11": -1.52, "O12": -1.48, "O13": -1.04, "O14": -1.52, "O15": -1.49, "O16": -1.48}, "mean_basin_volumes_Å3": {"Zn": 10.8, "V": 7.5, "P": 2.8, "O": 16.0}}, "ground_state": {"method": "r²SCAN", "program": "our DFT code", "energy_above_hull_meV_per_atom": 5, "magnetic_order": "none"}, "run_times": {"this_property": ["Our DFT code, r²SCAN single point with Bader charges (26 atoms, 128 k-points): 54 s on 16 vCPUs (AMD EPYC)."]}}